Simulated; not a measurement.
{"formula": "MoO3", "space_group": "P6_3/m", "property": "band gap", "method": {"name": "HSE06, without phonons or spin–orbit coupling, but for the values that name the coupling", "program": "dft"}, "notes": ["HSE06's band edges were sought on its k-mesh, at points where the ground state's bands lie at or near their edges, and where its own levels pointed to a narrower gap. So a place that symmetry doesn't fix is usually taken from those bands, and is only rough.", "Coordinates of k are in the reciprocal axes of the conventional cell."], "caution": "The crystal's structure or ground state is in some doubt; see the notes after the results.", "values": {"band_gap_eV": 4.32, "gap_type": "indirect", "valence_top_at": "K", "conduction_bottom_at": "near k = (0, 0, 0.42)", "least_direct_gap_eV": 4.45, "least_direct_gap_at": "near k = (0.5, 0, 0.4)", "band_gap_with_spin_orbit_eV": 4.31}, "measured": ["Measured on MoO3 (Pnma): band gap 2.9 eV (direct).", "Measured on MoO3 (Pnma): band gap 2.9 eV (crystalline).", "Measured on MoO3 (orthorhombic layered, Pnma): band gap 3.0 eV.", "Measured on MoO3 (orthorhombic alpha-MoO3, Pnma): smallest direct gap 3.2 eV (nanostructure, diffuse reflectance spectroscopy)."], "structure": {"cell": {"a": 10.745, "c": 3.692}, "sites": [["Mo", "6h", 0.1086, 0.461, 0.25], ["O", "6h", 0.0141, 0.2818, 0.25], ["O", "6h", 0.2153, 0.7155, 0.25], ["O", "6h", 0.5013, 0.422, 0.25]], "relaxed_in": "r²SCAN", "starting_structure": "a calculated one from the Open Quantum Materials Database"}, "ground_state": {"method": "r²SCAN", "program": "dft", "energy_above_hull_meV_per_atom": 45, "band_gap_eV": 3.19, "magnetic_order": "none"}, "notes_on_the_results": {"notes": ["The gap with spin–orbit coupling is HSE06's, less the 0.01 eV that the coupling takes from the gap in r²SCAN on this structure.", "The remaining notes are on the crystal's structure and ground state.", "The crystal lies 45 meV per atom above another structure of this formula, one from the Materials Project in space group P2_1/c.", "Another structure of this formula, a measured one (COD 9014987) in space group Pnma, lies 17 meV per atom below the crystal."], "on_the_method": {"known_error": "In our tests on 35 oxides of early transition metals to which it gave over 4 eV, HSE06's gap was always wider than the measured one, mostly an edge of absorption, by 1.0 eV on average."}}, "run_times": {"this_property": ["HSE06 single point with band energies, 2 runs (24 atoms, 20 k-points): 22 s (bands at 5 k-points) and 28 s (bands at 1 k-point) on 16 vCPUs (AMD EPYC).", "r²SCAN+SOC single point with band energies (24 atoms, 54 k-points, with a search for the band edges over many further k-points): 20 s on 16 vCPUs (AMD EPYC).", "Together these used 19 vCPU-minutes.", "Of these, the runs added for a study of the band edges with spin–orbit coupling (methods run: r²SCAN+SOC) used 5.3 vCPU-minutes.", "A calculation may also rest on runs that weren't added for it."]}}